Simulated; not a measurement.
{"formula": "V2Ir3Ga", "space_group": "P4/mmm", "property": "Mössbauer parameters", "of": {"nucleus": "193Ir"}, "method": {"name": "r²SCAN", "program": "dft", "known_error": "These runs use the DFT code's usual PAW data, as the ground state did."}, "notes": ["The hyperfine field rests on the calculated magnetic order, leaves out its orbital and dipolar parts, which can be as large, and isn't given as a value. It has hardly been tested at this nucleus, and may be several times off.", "Spin–orbit coupling is left out, which can move the gradients at and beside Ir. In our tests it moved some heavy elements' by next to nothing, and Bi's in Bi₂Se₃ by over half.", "The gradients are those of the magnetic state, whose order, uneven filling of the orbitals or slight distortion can give a site a gradient or an asymmetry that the structure's symmetry forbids.", "A range runs over a site's atoms, which the magnetic state makes differ.", "The remaining notes are on the crystal's structure and ground state.", "r²SCAN can give a metal moments that are too large, or that the real one lacks, and can choose the wrong order."], "caution": "The crystal's structure or ground state is in some doubt; see the notes after the results.", "values": {"sites": {"Ir1": {"isomer_shift_mm_per_s": {"from": 1.13, "to": 1.28}, "quadrupole_splitting_mm_per_s": {"from": 1.26, "to": 1.48}, "Vzz_1e21_V_per_m2": {"from": 8.1, "to": 9.61}, "asymmetry": {"from": 0.08, "to": 0.25}, "Vzz_axis": "along c", "contact_hyperfine_field_T": null}, "Ir2": {"isomer_shift_mm_per_s": {"from": 0.47, "to": 0.49}, "quadrupole_splitting_mm_per_s": {"from": 2.37, "to": 2.51}, "Vzz_1e21_V_per_m2": {"from": 15.4, "to": 16.2}, "asymmetry": 0.05, "Vzz_axis": "along c", "contact_hyperfine_field_T": null}}, "mean_isomer_shift_mm_per_s": 0.72}, "structure": {"cell": {"a": 2.802, "c": 10.545}, "sites": [["V", "2g", 0, 0, 0.1699], ["Ir", "1c", 0.5, 0.5, 0], ["Ir", "2h", 0.5, 0.5, 0.3334], ["Ga", "1b", 0, 0, 0.5]], "relaxed_in": "r²SCAN", "starting_structure": "a calculated one from the Alexandria database"}, "ground_state": {"method": "r²SCAN", "program": "dft", "energy_above_hull_meV_per_atom": 23, "magnetic_order": "antiferromagnetic"}, "notes_on_the_results": {"notes": ["The parameters are for atoms at rest. Velocities are for the γ ray of 73 keV. The splitting has the sign of eQVzz, for the ground level's tabulated quadrupole moment Q of +751 mb (Stone, IAEA, INDC(NDS)-0833, 2021). A site's number counts its element's sites in the structure's order.", "At Ir1 the calculation gives a contact hyperfine field of size 0.0 to 35.3 T.", "At Ir2 the calculation gives a contact hyperfine field of size 0.0 to 21.3 T.", "By Löwdin's projections in the DFT code, Ir1's d orbitals hold 7.96 electrons, and dxy + dx²−y² − (dxz + dyz)/2 − dz² is −0.08, with z along the axis of Vzz; Ir2's d orbitals hold 8.04 electrons, and dxy + dx²−y² − (dxz + dyz)/2 − dz² is −0.08, with z along the axis of Vzz. These counts move charge from anions to cations, so they compare only between sites with like neighbours, and to about 0.03 electron. A positive imbalance makes Vzz more positive, but uneven p orbitals, which aren't counted, often outweigh it.", "The isomer shift is against Ir metal, from the density at the nucleus by a straight line that is fitted to the measured shifts of 7 sites. So few sites make the known error itself unsure, and five of them are complex ions, which we calculated in salts of our own choice.", "The remaining notes are on the crystal's structure and ground state.", "In its magnetic order, a distortion shifts atoms by up to 0.03 Å, which is averaged out in the structure that is given."]}, "run_times": {"this_property": ["r²SCAN single point with electric field gradients (24 atoms, 600 k-points, spin-polarised): 6.5 min on 16 vCPUs (Intel Xeon).", "r²SCAN single point with electric field gradients on a coarser k-mesh as a check (24 atoms, 288 k-points, spin-polarised): 78 s on 16 vCPUs (Intel Xeon).", "r²SCAN single point (24 atoms, 512 k-points, spin-polarised): 4.0 min on 16 vCPUs (AMD EPYC).", "Together these used 3.1 vCPU-hours."]}}